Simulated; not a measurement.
{"step": "CCHCHCCCHC* → CHCHCCCHC* + C*", "face": "Ir(211)", "about": "Part of a network of reactions for the thermal atomic layer deposition of Ir on itself. The slab was cut from the crystal at rev-vdW-DF2's lattice (a = 3.859 Å), and is 8.5 Å thick, with its lowest 50% of atoms held. It has (111) terraces three atoms wide, between (100) steps. In rev-vdW-DF2's tests of this slab with Cl, CO and an adatom, a finer k-mesh than the energies' moved an energy of adsorption by up to 0.008 eV (0.4%), a wider cell (where the site was the same) by 0.009 eV (0.5%), and more held layers by 0.02 eV (1.2%), where the percentages are of those energies' mean size.", "method": "Plane-wave PAW DFT in our DFT code. rev-vdW-DF2 made the structures and vibrations, from starts that learned potentials proposed, and r²SCAN+rVV10, optB88-vdW and RPBE are single points on those structures. optB88-vdW is close kin to rev-vdW-DF2, so their agreement shows little, and RPBE has no dispersion, so it binds large fragments too weakly. A star marks what is adsorbed. Each fragment is alone in its cell on a clean face, where a film that grows is crowded and rough. Energies are electronic, with no zero-point energy unless they say so. The slab is Ir72, with its lowest 36 atoms held, in a cell of 1.09 nm² by 25 Å, with a dipole correction. Its k-mesh is 2×2 shifted for structures and 3×3 shifted for energies, which are extrapolated from a Gaussian smearing of 0.2 eV. Each energy had a search for lower electronic states. rev-vdW-DF2's also tested for a magnet, and the other methods have spin only where it found one. Wavenumbers are with the slab held still, so by the reduced mass the stretch of a bond to one of its atoms is too low, by up to about half where that atom is much the lighter. Reactants and products are each at their lowest found, and apart, from runs that aren't among those timed here. Atoms count as bonded within 1.22 times the sum of their covalent radii plus 0.1 Å, and hollows of different stacking aren't told apart.", "search": "The learned potential PET-MAD began 18 scans and 40 guesses with the bonds half made, and refined the lowest, which it also tried at 24 other places. Another learned potential climbed from 32 copies of the lowest tops. DFT tried 4 of the lowest paths, and a lower one may exist. Moves between sites and conformers are taken to be faster than the step. One calculator jumped between all these structures, which is the likely cause of any warning on its trajectory's energy.", "known_errors": ["Against 15 barriers of small molecules on Ru, Rh, Ir and NiAl, derived from measurements (three are those of functionals that match molecular beams, one of them RPBE), the mean absolute error was 0.41 eV (46% of the mean size) in rev-vdW-DF2, 0.50 (55%) in r²SCAN+rVV10, 0.35 (39%) in optB88-vdW and 0.16 (18%) in RPBE. On average rev-vdW-DF2 put the 7 from the gas 0.56 eV (77%) too low, the 5 splittings on the surface 0.29 eV (31%) too low and the 3 recombinations 0.28 eV (22%) too high. In rev-vdW-DF2, 29 differences between them of over 0.2 eV (0.87 on average) were 58% off, and 86% had the right sign. So rev-vdW-DF2 missed our pass mark (0.2 eV and 25%, with differences under 50% off and 85% right in sign). RPBE met it. Trends between faces are barely tested. No measured case had a halogen, a precursor or a large ligand, or was on Mo or a silicide.", "A random 162 steps were searched again on PET-MAD alone, about three times as hard and from another seed. In rev-vdW-DF2 its top was over 0.1 eV lower (about 14% of a typical barrier) in 24, and that much higher in 11. Only 10 of the lower ones were converged saddles that lead to the products, and those were at most 0.5 eV lower.", "As a test of the program alone, VASP made r²SCAN+rVV10 single points on the same structures for 1099 steps of smaller fragments without spin. Its barriers differed from our DFT code's by a mean 0.004 eV (0.6% of their mean size), and by at most 0.03."], "outcome": "The top is a saddle that was converged on DFT's forces, with a negative curvature along its mode. DFT relaxations from its two sides gave the structures before and after it. Those could stop at 0.05 eV/Å, so either may be a shelf and no true minimum.", "top_above_the_reactants_eV": {"rev-vdW-DF2": 1.11, "r²SCAN+rVV10": 1.14, "optB88-vdW": 1.21, "RPBE": 1.3, "range": "0.19 eV, 16% of their mean size (0.10 eV without RPBE)"}, "reaction_energy_eV": {"rev-vdW-DF2": -0.37, "r²SCAN+rVV10": -0.58, "optB88-vdW": -0.33, "RPBE": -0.21, "range": "0.37 eV, 99% of their mean size (0.25 eV without RPBE)", "signs": "agree"}, "rates": {"about": "By transition-state theory, at kT/h over the highest in free energy of the top and the two sides, with no tunnelling, diffusion or count of equivalent paths. Where two fragments meet, a constant is per site, and is to be multiplied by both coverages. The adsorbate's atoms vibrate harmonically on a rigid slab, with imaginary modes and those under 50 cm⁻¹ raised to that, which understates the entropy of what is loosely bound.", "°C": [200, 300, 400], "forward": {"rev-vdW-DF2_zero_point_change_to_the_top_eV": -0.09, "rev-vdW-DF2_prefactor_over_the_top_at_300_°C_per_s": "5.4e+12", "log10_rate_constant_per_s": {"rev-vdW-DF2": [1.8, 3.8, 5.1], "r²SCAN+rVV10": [1.5, 3.5, 4.9], "optB88-vdW": [0.7, 2.9, 4.4], "RPBE": [-0.3, 2.0, 3.7], "range": [2.1, 1.8, 1.4], "range_without_RPBE": [1.1, 0.9, 0.7]}}, "backward": {"rev-vdW-DF2_zero_point_change_to_the_top_eV": -0.02, "rev-vdW-DF2_prefactor_over_the_top_at_300_°C_per_s": "8.0e+12", "log10_rate_constant_per_s": {"rev-vdW-DF2": [-2.6, 0.1, 2.1], "r²SCAN+rVV10": [-5.2, -2.0, 0.3], "optB88-vdW": [-3.2, -0.4, 1.6], "RPBE": [-3.0, -0.2, 1.8], "range": [2.6, 2.1, 1.8], "range_without_RPBE": [2.6, 2.1, 1.8]}}}, "in_rev-vdW-DF2": {"apart": {"CCHCHCCCHC*": "C to 3 Ir (×2); C to 1 Ir (×2); C to 2 Ir", "C*": "C to 3 Ir", "CHCHCCCHC*": "C to 2 Ir (×4); C to 1 Ir (×2)"}, "along_the_path": {"before": {"eV_against_the_top_on_the_structures_mesh": -0.69, "parting_C8–C10_Å": 1.46, "bonded": "C to 4 Ir; C to 1 Ir (×2); C to 2 Ir (×2); C to 3 Ir"}, "top": {"eV_against_the_top_on_the_structures_mesh": 0.0, "parting_C8–C10_Å": 1.98, "bonded": "C to 4 Ir; C to 1 Ir (×2); C to 2 Ir (×2); C to 3 Ir"}, "after": {"eV_against_the_top_on_the_structures_mesh": -1.01, "parting_C8–C10_Å": 3.24, "bonded": "C to 4 Ir; C to 1 Ir (×2); C to 2 Ir (×3); C to 3 Ir"}}, "at_the_top": {"bonds_to_the_slab_Å": {"C1–Ir(s)": [2.14, 2.16, 2.23, 2.26], "C2–Ir(s)": [2.3], "C4–Ir(s)": [2.11, 2.13], "C5–Ir(s)": [2.13, 2.15], "C8–Ir(s)": [2.06], "C10–Ir(s)": [1.95, 1.97, 2.0]}, "own_bonds_Å": {"C1–C2": 1.49, "C2–C4": 1.43, "C4–C5": 1.4, "C5–C6": 1.43, "C6–C8": 1.39}, "bader_charge_e": -1.17, "bader_charges_e": {"C1": -0.41, "C2": 0.01, "C4": -0.23, "C5": -0.18, "C6": 0.03, "C8": -0.12, "C10": -0.45}, "work_function_eV": {"clean": 5.53, "with_it": 4.86}, "d_band_centre_of_the_bonded_atoms_when_clean_eV": -2.1, "largest_move_of_a_slab_atom_Å": 0.25, "wavenumbers_cm-1": "340i 210 233 249 303 360 378 413 419 447 456 509 518 536 580 687 732 827 843 882 1023 1082 1128 1226 1251 1363 1527 3025 3026 3088", "structure_Å": "C1 0.00 0.00 0.25; C2 0.69 1.00 1.11; H3 1.26 0.66 1.98; C4 0.48 2.41 0.93; C5 0.64 3.74 1.33; C6 0.23 4.61 2.38; H7 0.25 4.26 3.42; C8 -0.12 5.91 2.06; H9 -0.34 6.64 2.84; C10 -1.64 6.38 0.87; Ir(s) 1.47 -0.59 -1.37; Ir(s) -0.65 1.10 -1.47; Ir(s) -2.07 -0.58 0.02; Ir(s) -2.10 8.12 0.12; Ir(s) 1.90 1.96 -0.60; Ir(s) -0.34 3.63 -0.58; Ir(s) 2.16 4.54 0.06; Ir(s) 0.19 6.39 0.08; Ir(s) -2.44 5.40 -0.64"}}, "run_times": ["a search for a fragment's poses with the learned potential PET-MAD (82 atoms): 775 s on 16 vCPUs (AMD EPYC).", "a search for a step's saddles with the learned potential PET-MAD (82 atoms): 499 s on 16 vCPUs (AMD EPYC).", "rev-vdW-DF2 search for a saddle and its ends in our DFT code, with the learned potential PET-MAD choosing the steps, 2 runs (82 atoms): 865 to 1,133 s each on 16 vCPUs (AMD EPYC, Intel Xeon).", "rev-vdW-DF2 relaxation of a slab in our DFT code (72 atoms): 37 s on 16 vCPUs (AMD EPYC).", "rev-vdW-DF2 single point on a slab in our DFT code, with a search for lower electronic states, 3 runs (72 to 82 atoms): 23 to 841 s each on 16 vCPUs (AMD EPYC).", "r²SCAN+rVV10 single point on a slab in our DFT code, with a search for lower electronic states, 2 runs (72 to 82 atoms): 120 to 176 s each on 16 vCPUs (AMD EPYC).", "optB88-vdW single point on a slab in our DFT code, with a search for lower electronic states, 2 runs (72 to 82 atoms): 48 to 142 s each on 16 vCPUs (AMD EPYC, Intel Xeon).", "RPBE single point on a slab in our DFT code, with a search for lower electronic states, 2 runs (72 to 82 atoms): 37 to 55 s each on 16 vCPUs (AMD EPYC).", "searches for saddles and their ends with a learned potential, and not DFT (82 atoms): 35 s on one shared H100.", "rev-vdW-DF2 force constants of an adsorbate by finite differences in our DFT code, 2 runs (82 atoms): 471 to 506 s each on 16 vCPUs (AMD EPYC)."]}